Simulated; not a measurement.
{"fragment": "RhCl(CO)", "formula": "RhCOCl", "covered_by": "O*, 8 in the cell, or 7.9 a nm²", "face": "Rh(111)", "about": "Part of a network of reactions for the thermal atomic layer deposition of Rh on itself. The slab was cut from the crystal at rev-vdW-DF2's lattice (a = 3.811 Å), and is 6.6 Å thick, with its lowest 50% of atoms held. In rev-vdW-DF2's tests of this slab with Cl, CO and an adatom, a finer k-mesh than the energies' moved an energy of adsorption by up to 0.01 eV (0.6%), a wider cell (where the site was the same) by 0.04 eV (2.1%), and more held layers by 0.06 eV (3.0%), where the percentages are of those energies' mean size. The clean slab has no moment in rev-vdW-DF2, but r²SCAN+rVV10 has a magnetic state that is 3 meV an atom lower, which isn't used.", "method": "Plane-wave PAW DFT in our DFT code. rev-vdW-DF2 made the structures and vibrations, from starts that learned potentials proposed, and r²SCAN+rVV10, optB88-vdW and RPBE are single points on those structures. optB88-vdW is close kin to rev-vdW-DF2, so their agreement shows little. RPBE has no dispersion, so it binds large fragments too weakly, to the slab and to each other. A star marks what is adsorbed. Energies are electronic, with no zero-point energy unless they say so. PET-MAD ran with D3 dispersion. The slab is Rh64, with its lowest 32 atoms held, in a cell of 1.01 nm² by 22.5 Å, with a dipole correction. Its k-mesh is 2×2 shifted for structures and 3×3 shifted for energies, which are extrapolated from a Gaussian smearing of 0.2 eV. Each energy had a search for lower electronic states. rev-vdW-DF2's also tested for a magnet, and the other methods have spin only where it found one. In a bond or a structure the slab's atoms are marked (s) and the layer's (l), and z is from the slab's highest atom under the layer alone. Atoms count as bonded within 1.22 times the sum of their covalent radii plus 0.1 Å, and hollows of different stacking aren't told apart. Wavenumbers are with the slab held still, so by the reduced mass the stretch of a bond to one of its atoms is too low, by up to about half where that atom is much the lighter. The layer is held still too, so the stretch of a heavy atom's bond to one of its light atoms can be several times too low. The layer's copies are spectators, and whatever the equation names is added to them. Every structure has that same count, which stay whole on the slab but are arranged anew, and its energy is taken against the layer alone, as its own search arranged it, which needn't be the lowest way. What is added can squeeze the spectators into the rest of a small cell, which can cost more than on a wide face at this coverage. Only a metal atom that is added, bare or in a complex, may bond to spectators, and not if one of its ligands is their like. Any other bond to one counts as another species, and so as another step. Whether such a layer would form, or last at a process's temperature, isn't tested here.", "the_layer_alone_in_rev-vdW-DF2": {"copies_by_their_bonds": {"O to 3 Rh": 8}}, "known_errors": ["Against 9 binding energies of H, O and small molecules on Ru, Rh and Ir, derived from measurements, the mean absolute error was 0.33 eV (29% of the mean size) in rev-vdW-DF2, 0.49 (43%) in r²SCAN+rVV10, 0.33 (29%) in optB88-vdW and 0.29 (25%) in RPBE. In rev-vdW-DF2, all of them were too strong. RPBE's error is mostly that of NH₃ and two alkanes, which it binds too weakly or not at all. In rev-vdW-DF2, 7 differences between them of over 0.2 eV (0.61 on average) were 25% off, and 100% had the right sign. So rev-vdW-DF2 missed our pass mark (0.2 eV and 25%, with differences under 50% off and 85% right in sign). Trends between faces are barely tested. No measured case had a halogen, a precursor or a large ligand, or was on Mo or a compound.", "In all 26 whole reactions that were checked against tabulated enthalpies (of metal halides, carbonyls and RuO₄), all four methods put the way from the gaseous precursor to the film too far uphill, by a mean 1.6 to 1.9 eV a molecule (47% to 57% of the mean size). Their spread doesn't show this error, and how it's shared among the steps is unknown.", "That check is of clean faces. Among spectators only two values were checked, water's binding among O on Ru and CO's barrier to burning among O on Rh (with 0.44 of a layer, against the measured 0.5), and the mean absolute error was 0.18 eV (20% of the mean size) in rev-vdW-DF2, 0.33 (37%) in r²SCAN+rVV10, 0.18 (21%) in optB88-vdW and 0.27 (30%) in RPBE. These are too few for a pass.", "A lower arrangement may exist. A fragment that is no step's reactant has seldom had such a start.", "Of 161 random states and tops on covered faces, a search twice as long from another seed found one lower by over 0.1 eV for 29 (18%), by 1.12 eV at most, and only a higher one for 25. It found one for 1 of the 2 that had none.", "In 14 random cases with no spin in the narrower cells, VASP's r²SCAN+rVV10 gave the saddles' heights over their two ends within 0.008 eV of this program's on average (1.0% of their mean size), and 0.04 eV at worst."], "search": "The learned potential PET-MAD relaxed 56 starts, and then 32 changes to the lowest. Another learned potential relaxed the lowest again. DFT relaxed 5 of the proposed structures.", "reaction": "Rh(solid) + CH4(g) + H2O(g) + HCl(g) → RhCl(CO)* + 3.5 H2(g)", "its_energy_eV": {"covered": {"rev-vdW-DF2": 2.08, "r²SCAN+rVV10": 1.98, "optB88-vdW": 1.93, "RPBE": 3.09, "range": "1.16 eV, 51% of their mean size (0.15 eV without RPBE)", "signs": "agree"}, "clean": {"rev-vdW-DF2": 0.42, "r²SCAN+rVV10": 0.37, "optB88-vdW": 0.25, "RPBE": 1.13}}, "rise_from_the_clean_face_eV": {"rev-vdW-DF2": 1.67, "r²SCAN+rVV10": 1.61, "optB88-vdW": 1.68, "RPBE": 1.96, "range": "0.35 eV, 20% of their mean size (0.07 eV without RPBE)", "signs": "agree"}, "in_rev-vdW-DF2": {"bonded": "Rh to 3 Rh; C to 1 Rh; Cl to 1 Rh", "bonded_on_the_clean_face": "Rh to 3 Rh; C to 1 Rh; Cl to 1 Rh", "bonds_to_the_slab_Å": {"Rh1–Rh(s)": [2.54, 2.54, 2.71], "C2–Rh(s)": [2.11], "Cl4–Rh(s)": [2.41]}, "own_bonds_Å": {"Rh1–C2": 1.93, "C2–O3": 1.17, "Rh1–Cl4": 2.37}, "bader_charge_e": -0.16, "bader_charges_e": {"Rh1": 0.41, "C2": 0.85, "O3": -1.05, "Cl4": -0.37}, "work_function_eV": {"the_layer_alone": 6.42, "with_it": 6.12}, "wavenumbers_cm-1": "66 84 101 132 164 185 199 260 359 424 463 1862", "to_the_nearest_spectators_Å": ["Rh1–O(l) 2.96", "Rh1–O(l) 3.05", "C2–O(l) 3.13"], "structure_Å": "Rh1 0.00 0.00 2.01; C2 1.66 -0.97 2.12; O3 2.41 -1.41 2.90; Cl4 -2.04 1.17 2.33; Rh(s) -1.07 -0.92 -0.10; Rh(s) 1.57 -0.95 0.01; Rh(s) 0.29 1.35 -0.12; Rh(s) -2.44 1.40 -0.03; O(l) 0.29 2.83 1.18; O(l) -2.46 -1.60 1.16; O(l) 4.25 0.52 1.21"}, "run_times": ["a search for a fragment's layers with the learned potential PET-MAD (84 atoms): 712 s on 16 vCPUs (AMD EPYC).", "anneals by molecular dynamics, and relaxations with a learned potential, and not DFT (72 atoms): 113 s on one shared H100.", "relaxations with a learned potential, and not DFT, 2 runs (72 to 76 atoms): 1 s each on one shared H100.", "rev-vdW-DF2 relaxation of a slab in our DFT code, 10 runs (72 to 76 atoms): 29 to 206 s each on 16 vCPUs (AMD EPYC, Intel Xeon).", "rev-vdW-DF2 single point on a slab in our DFT code, with a search for lower electronic states, 4 runs (72 to 76 atoms): 22 to 371 s each on 16 vCPUs (AMD EPYC, Intel Xeon).", "a search for a fragment's poses with the learned potential PET-MAD (68 atoms): 409 s on 16 vCPUs (AMD EPYC).", "a search for a fragment's poses among spectators with the learned potential PET-MAD (76 atoms): 144 s on 16 vCPUs (AMD EPYC).", "r²SCAN+rVV10 single point on a slab in our DFT code, with a search for lower electronic states, 2 runs (72 to 76 atoms): 107 to 442 s each on 16 vCPUs (AMD EPYC, Intel Xeon).", "optB88-vdW single point on a slab in our DFT code, with a search for lower electronic states, 2 runs (72 to 76 atoms): 33 to 74 s each on 16 vCPUs (AMD EPYC, Intel Xeon).", "RPBE single point on a slab in our DFT code, with a search for lower electronic states, 2 runs (72 to 76 atoms): 30 to 68 s each on 16 vCPUs (AMD EPYC, Intel Xeon).", "rev-vdW-DF2 force constants of an adsorbate by finite differences in our DFT code (76 atoms): 928 s on 16 vCPUs (Intel Xeon)."]}